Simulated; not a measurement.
{"formula": "YPd7P2", "space_group": "I4/mmm", "property": "electric field gradients and quadrupole couplings", "method": {"name": "r²SCAN", "program": "dft", "known_error": "In our tests on 74 crystals, 83 quadrupole couplings of various elements lay typically 10% from the measured ones, and within 25% four times in five, though small ones can be far off."}, "notes": ["The gradients are for atoms at rest. Vzz is the tensor's principal value of largest size. A site's number counts its element's sites in the structure's order."], "caution": "Some of these results are doubtful; see the notes after them.", "structure": {"cell": {"a": 4.018, "c": 19.823}, "sites": [["Y", "2a", 0, 0, 0], ["Pd", "2b", 0, 0, 0.5], ["Pd", "4d", 0, 0.5, 0.25], ["Pd", "8g", 0, 0.5, 0.1087], ["P", "4e", 0, 0, 0.3252]], "relaxed_in": "r²SCAN", "starting_structure": "a calculated one from the Alexandria database"}, "values": {"sites": {"Y": {"Vzz_1e21_V_per_m2": -0.63, "asymmetry": 0.0}, "Pd1": {"Vzz_1e21_V_per_m2": null}, "Pd2": {"Vzz_1e21_V_per_m2": null}, "Pd3": {"Vzz_1e21_V_per_m2": null}, "P": {"Vzz_1e21_V_per_m2": 1.33, "asymmetry": 0.0, "Vzz_axis": "along c"}}}, "ground_state": {"method": "r²SCAN", "program": "dft", "energy_above_hull_meV_per_atom": 63, "magnetic_order": "none"}, "notes_on_the_results": {"notes": ["In 10²¹ V/m², Vzz comes out as −10.3 (asymmetry 0.00) at Pd1, −0.92 (asymmetry 0.00) at Pd2 and +0.13 (asymmetry 0.67) at Pd3. That isn't given as a value, since it's what is left of large parts that cancel, on which our codes have disagreed.", "At P, a coarser mesh of k-points changes the gradient by 7%.", "By Löwdin's projections, P's p orbital along the axis of Vzz holds 1.18 electrons, and the two across it 1.21 each on average. These counts move charge from anions to cations, so they compare only between sites with like neighbours, and to about 0.03 electron. In our tests an imbalance of under 0.2 electron followed the gradient poorly.", "At Y, a coarser mesh of k-points may change the gradient by up to a quarter, or by 0.04 × 10²¹ V/m² where it is small."]}, "run_times": {"this_property": ["r²SCAN single point with electric field gradients (10 atoms, 2,700 k-points): 15 s on 16 vCPUs (AMD EPYC).", "r²SCAN single point with electric field gradients (10 atoms, 1,152 k-points): 28 s on 4 vCPUs (AMD EPYC).", "r²SCAN single point (10 atoms, 576 k-points): 20 s on 4 vCPUs (AMD EPYC).", "Together these used 7.2 vCPU-minutes."]}}